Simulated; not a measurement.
{"formula": "ZnSn2F6", "space_group": "C2/m", "property": "electric field gradients and quadrupole couplings", "method": {"name": "r²SCAN+rVV10", "program": "dft", "known_error": "In our tests on 74 crystals, 83 quadrupole couplings of various elements lay typically 10% from the measured ones, and within 25% four times in five, though small ones can be far off."}, "notes": ["The gradients are for atoms at rest. Vzz is the tensor's principal value of largest size. A coupling is the size of eQVzz/h, for the isotope's tabulated quadrupole moment Q (Stone, IAEA, INDC(NDS)-0833, 2021). A site's number counts its element's sites in the structure's order.", "Spin–orbit coupling is left out, which can move the gradients at and beside Sn. In our tests it moved some heavy elements' by next to nothing, and Bi's in Bi₂Se₃ by over half.", "The remaining notes are on the crystal's structure and ground state.", "The gap of a halide in r²SCAN+rVV10 is typically 25 to 35% too narrow, by our tests."], "structure": {"cell": {"a": 9.542, "b": 3.394, "c": 8.16, "beta": 102.99}, "sites": [["Zn", "2a", 0, 0, 0], ["Sn", "4i", 0.2133, 0, 0.6952], ["F", "4i", 0.1254, 0, 0.2323], ["F", "4i", 0.3522, 0, 0.5163], ["F", "4i", 0.3814, 0, 0.0386]], "relaxed_in": "r²SCAN+rVV10", "starting_structure": "a calculated one from the Alexandria database"}, "values": {"sites": {"Zn": {"Vzz_1e21_V_per_m2": 4.8, "asymmetry": 0.22, "Vzz_axis": "at 77° to its shortest bond (to F)", "isotope": "67Zn", "quadrupole_coupling_size_MHz": 14.1, "highest_NQR_line_MHz": 4.2}, "Sn": {"Vzz_1e21_V_per_m2": -15.3, "asymmetry": 0.36}, "F1": {"Vzz_1e21_V_per_m2": -6.38, "asymmetry": 0.5}, "F2": {"Vzz_1e21_V_per_m2": 5.83, "asymmetry": 0.45}, "F3": {"Vzz_1e21_V_per_m2": 5.85, "asymmetry": 0.2}}}, "ground_state": {"method": "r²SCAN+rVV10", "program": "dft", "energy_above_hull_meV_per_atom": 104, "magnetic_order": "none"}, "notes_on_the_results": {"notes": ["The remaining notes are on the crystal's structure and ground state.", "Another structure of this formula, one from Alexandria in space group P2_1/c, lies 67 meV per atom below the crystal."]}, "run_times": {"this_property": ["r²SCAN+rVV10 single point with electric field gradients (9 atoms, 384 k-points): 8 s on 16 vCPUs (AMD EPYC)."]}}